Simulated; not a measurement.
{"formula": "BaAuO2", "space_group": "P6_3/mmc", "property": "Bader charges", "method": {"name": "r²SCAN, with Bader's analysis of the density", "program": "our DFT code", "known_error": "In our tests on over 100 crystals, our DFT code's and VASP's mean charges of an element differed by 0.01 e in the median, and by about 0.3 e at most, in perchlorates, where our DFT code's match a calculation with all the electrons."}, "notes": ["A Bader charge is not an oxidation state: in a salt it's usually smaller, and in an alloy it also counts how the atoms share the space.", "Our own script averages the atoms' charges, and gives any maximum of the density on a bond between two like atoms of a non-metal or metalloid to those atoms.", "Electrons between the atoms, as in an electride, count as an atom's unless the density has a maximum there.", "The values leave out spin–orbit coupling.", "The remaining notes are on the crystal's structure and ground state.", "Without a U, r²SCAN can turn an insulating oxide or halide with moments into a metal.", "r²SCAN can give a metal moments that are too large, or that the real one lacks, and can choose the wrong order."], "caution": "The crystal's structure or ground state is in some doubt; see the notes after the results.", "values": {"mean_charges_e": {"Ba": 1.62, "Au": 0.49, "O": -1.06}, "mean_basin_volumes_Å3": {"Ba": 25.8, "Au": 34.8, "O": 16.4}}, "structure": {"cell": {"a": 4.236, "c": 12.025}, "sites": [["Ba", "2a", 0, 0, 0], ["Au", "2c", "1/3", "2/3", 0.25], ["O", "4f", "1/3", "2/3", 0.0911]], "relaxed_in": "r²SCAN", "starting_structure": "a calculated one from the Alexandria database"}, "ground_state": {"method": "r²SCAN", "program": "our DFT code", "energy_above_hull_meV_per_atom": 170, "magnetic_order": "ferromagnetic", "kind_of_order_is_decided_in_this_method": false}, "notes_on_the_results": {"notes": ["The remaining notes are on the crystal's structure and ground state.", "Another structure of this formula, one from the Materials Project in space group C2/m, lies 116 meV per atom below the crystal.", "The magnetic order is undecided, since the lowest states are too close to rank with confidence.", "Spin–orbit coupling takes the ground state's density of states at the Fermi level from 0.97 to 0.70 per eV per atom. So large a change may come from a sharp peak, and is then unreliable."]}, "run_times": {"this_property": ["Our DFT code, r²SCAN single point with Bader charges (8 atoms, 576 k-points, spin-polarised): 16 s on 16 vCPUs (AMD EPYC)."]}}